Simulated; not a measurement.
{"formula": "La3Pd4Zn2", "space_group": "C2/m", "property": "relaxed structure and formation energy", "method": {"name": "r²SCAN", "program": "dft", "known_error": "On alloys and other crystals with few anions or none in our tests, it missed measured formation enthalpies by 0.05 eV per atom and volumes by 1.5% on average. Its competing phases and elements may have used any of our builds. Put on one zero, their energies agreed within 0.13 meV per atom in nine of ten, but about one magnetic run in fifty ended in another state."}, "notes": ["A learned potential took the relaxation's first steps, and DFT finished it. No distortion of lower symmetry was looked for, except any that an order of spins or orbitals brings, so the crystal may be unstable against one.", "The hull is built from a list of measured and predicted phases of these elements, in the same method. Most of those were relaxed by a learned potential and then loosely by DFT, which in a few left the potential's cell as it was.", "In our tests the cohesive energies of 22 transition metals missed by 0.4 eV per atom on average, and a compound carries its elements' errors in proportion.", "The states at the Fermi level are averaged over about 0.1 eV.", "A label such as La1 counts that element's sites, in the structure's order.", "The formation energy is relative to double hcp La, fcc Pd (ferromagnetic in r²SCAN, unlike the real metal; the moments lower that metal by about 10 meV per Pd atom) and hcp Zn."], "values": {"formation_energy_eV_per_atom": -0.75, "energy_above_hull_meV_per_atom": 29, "cohesive_energy_eV_per_atom": 4.21, "band_gap_eV": 0.0, "states_at_fermi_level_per_eV_per_atom": 0.58, "unenhanced_sommerfeld_coefficient_mJ_per_K2_per_mol_of_atoms": 1.36, "density_g_per_cm3": 8.13, "volume_Å3_per_atom": 22.09, "magnetic_order": "none", "dimensions_of_bonding": 3, "is_polar": false, "nearest_neighbours_Å": {"Pd–Zn": 2.61, "La–Pd": 2.89}, "neighbours": {"La1": "8 Pd (2 at 3.06, 4 at 3.18 and 2 at 3.42 Å) and 6 Zn at 3.57 Å", "La2": "6 Pd at 2.89 to 3.24 Å, 4 Zn (1 at 3.27, 2 at 3.44 and 1 at 3.58 Å) and 3 La (1 at 3.48 and 2 at 3.85 Å)", "Pd1": "2 Zn at 2.68 Å, 2 Pd at 2.87 and 2.92 Å and 6 La at 3.00 to 3.42 Å", "Pd2": "3 Zn (2 at 2.61 and 1 at 2.66 Å), 3 Pd (2 at 2.82 and 1 at 2.92 Å) and 4 La (1 at 2.89, 1 at 3.06 and 2 at 3.18 Å)", "Zn": "5 Pd (2 at 2.61, 1 at 2.66 and 2 at 2.68 Å) and 7 La at 3.27 to 3.58 Å [distorted icosahedron]"}, "lowest_mixture_of_other_formulas": [{"formula": "LaPdZn", "space_group": "Pnma", "share_of_atoms": 0.476, "formation_energy_eV_per_atom": -0.723, "structure_is_from": "the Materials Project"}, {"formula": "La6Pd13Zn4", "space_group": "Im-3m", "share_of_atoms": 0.365, "formation_energy_eV_per_atom": -0.825, "structure_is_from": "the Materials Project"}, {"formula": "LaPd", "space_group": "Cmcm", "share_of_atoms": 0.159, "formation_energy_eV_per_atom": -0.844, "structure_is_from": "the Materials Project"}], "energy_above_that_mixture_meV_per_atom": 29}, "structure": {"cell": {"a": 10.238, "b": 4.409, "c": 8.874, "beta": 97.1}, "sites": [["La", "2a", 0, 0, 0], ["La", "4i", 0.3774, 0, 0.6197], ["Pd", "4i", 0.0869, 0, 0.6401], ["Pd", "4i", 0.2799, 0, 0.9114], ["Zn", "4i", 0.3191, 0, 0.2131]], "relaxed_in": "r²SCAN", "before_relaxation": {"source": "a calculated one from the Alexandria database", "space_group": "C2/m", "cell": {"a": 10.279, "b": 4.433, "c": 8.925, "beta": 97.07}, "sites": [["La", "2a", 0, 0, 0], ["La", "4i", 0.3769, 0, 0.6189], ["Pd", "4i", 0.0859, 0, 0.6391], ["Pd", "4i", 0.282, 0, 0.912], ["Zn", "4i", 0.3185, 0, 0.2153]]}}, "notes_on_the_results": {"notes": ["Another structure of this formula, one from Alexandria in space group C2/m too but with its atoms arranged differently, lies 17 meV per atom below the crystal. That structure has a formation energy of −0.768 eV per atom and 22.2 Å³ per atom, and is listed with 9 atoms in its primitive cell. On its own mesh of k-points, that structure's gap is zero in r²SCAN.", "No lower state came from starting with parallel or opposed spins."]}, "run_times": {"relaxation_and_ground_state": ["The learned potential PET-MAD, first guess at the structure, which DFT may not use (9 atoms): 8 s on 4 vCPUs (AMD EPYC).", "r²SCAN single point, 3 runs (9 atoms): from 14 s (180 k-points, light settings) to 20 s (60 k-points, spin-polarised) on 4 vCPUs (Intel Xeon), summing to 49 s.", "r²SCAN single point, 9 runs: from 7 s (9 atoms, 180 k-points, spin-polarised, light settings) to 46 s (18 atoms, 96 k-points, spin-polarised, light settings) on 16 vCPUs, summing to 3.2 min.", "r²SCAN relaxation (9 atoms, 225 k-points, 6 steps): 20 s on 16 vCPUs (Intel Xeon).", "r²SCAN single point with band energies (9 atoms, 240 k-points, bands at 347 k-points): 27 s on 16 vCPUs (Intel Xeon).", "Together these used 67 vCPU-minutes."]}}